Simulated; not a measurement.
{"formula": "ZnV2Te2O10", "space_group": "P-1", "property": "Bader charges", "method": {"name": "r²SCAN, with Bader's analysis of the density", "program": "our DFT code", "known_error": "In our tests on over 100 crystals, our DFT code's and VASP's mean charges of an element differed by 0.01 e in the median, and by about 0.3 e at most, in perchlorates, where our DFT code's match a calculation with all the electrons."}, "notes": ["Sites are numbered by element in the order of the structure's list, and are given only where an element's atoms differ by 0.05 e or more.", "A Bader charge is not an oxidation state: in a salt it's usually smaller, and in an alloy it also counts how the atoms share the space.", "Our own script averages the atoms' charges, and gives any maximum of the density on a bond between two like atoms of a non-metal or metalloid to those atoms.", "The values leave out spin–orbit coupling.", "The remaining notes are on the crystal's structure and ground state.", "In our tests on thirteen oxides of pentavalent V, the gap in r²SCAN was from 13% narrower than the measured one to 30% wider, and more often wider."], "structure": {"cell": {"a": 4.814, "b": 6.38, "c": 6.542, "alpha": 84.9, "beta": 70.12, "gamma": 72.94}, "sites": [["Zn", "1a", 0, 0, 0], ["V", "2i", 0.3583, 0.8874, 0.3679], ["Te", "2i", 0.2827, 0.4075, 0.2209], ["O", "2i", 0.0471, 0.0265, 0.2917], ["O", "2i", 0.2819, 0.6172, 0.4107], ["O", "2i", 0.2975, 0.6652, 0.9587], ["O", "2i", 0.3493, 0.157, 0.8604], ["O", "2i", 0.4065, 0.1749, 0.4238]], "relaxed_in": "r²SCAN", "starting_structure": "a calculated one from the Open Quantum Materials Database"}, "values": {"mean_charges_e": {"Zn": 1.46, "V": 2.33, "Te": 2.47, "O": -1.11}, "charges_of_unlike_sites_e": {"O1": -1.04, "O2": -1.15, "O3": -1.21, "O4": -0.93, "O5": -1.2}, "mean_basin_volumes_Å3": {"Zn": 8.7, "V": 6.5, "Te": 16.2, "O": 12.7}}, "ground_state": {"method": "r²SCAN", "program": "our DFT code", "energy_above_hull_meV_per_atom": 0, "magnetic_order": "none"}, "run_times": {"this_property": ["Our DFT code, r²SCAN single point with Bader charges (15 atoms, 240 k-points): 17 s on 16 vCPUs (AMD EPYC)."]}}